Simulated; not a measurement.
{"formula": "Li4CoRuO6", "space_group": "C2", "property": "magnetic ground state among collinear orders", "method": {"name": "r²SCAN+U (U = 2.3 eV on Co)", "program": "dft", "known_error": "On oxides and halides with a U in our tests, it told rightly whether a magnet has a net moment or is an antiferromagnet in 158 of 184, missed measured ordered moments by 0.3 μB on average, and gave an order to 10 of 11 that really have none. Its competing phases and elements may have used any of our builds. Put on one zero, their energies agreed within 0.13 meV per atom in nine of ten, but about one magnetic run in fifty ended in another state."}, "notes": ["The moments are spins alone, and a site's is that within a sphere whose radius is about 0.4 of its atom's shortest bond. That holds only a third to three quarters of a 4d or 5d ion's spin.", "A label such as O1 counts that element's sites, in the structure's order."], "caution": "Some of these results are doubtful; see the notes after them.", "values": {"magnetic_order": "antiferromagnetic", "kind_of_order_is_decided_in_this_method": true, "net_moment_μB_per_formula_unit": 0.0, "site_moments_μB": {"Ru": [1.57, -1.57], "O1": [0.11, -0.11], "O2": [0.12, -0.12], "O3": [0.13, -0.13]}, "list_of_orders": [{"order": "the ground state's order (spins opposed in 2/3 of the Ru–Ru pairs at 4.98 Å, all at 5.02 Å and all at 5.78 Å)", "energy_meV_per_magnetic_atom": -7.1}, {"order": "spins opposed in 2/3 of the Ru–Ru pairs at 4.98 Å, none at 5.02 Å and all at 5.78 Å", "energy_meV_per_magnetic_atom": -5.1}, {"order": "spins opposed in 2/3 of the Ru–Ru pairs at 4.98 Å, all at 5.02 Å and none at 5.78 Å", "energy_meV_per_magnetic_atom": -4.5}, {"order": "spins opposed in none of the Ru–Ru pairs at 4.98 Å, all at 5.02 Å and all at 5.78 Å", "energy_meV_per_magnetic_atom": -4.0}, {"order": "parallel spins", "energy_meV_per_magnetic_atom": 0}]}, "structure": {"cell": {"a": 4.978, "b": 8.622, "c": 5.024, "beta": 109.33}, "sites": [["Li", "2a", 0, 0, 0], ["Li", "2a", 0, 0.3217, 0], ["Li", "2a", 0, 0.6722, 0], ["Li", "2b", 0, 0.1627, 0.5], ["Co", "2b", 0, 0.8298, 0.5], ["Ru", "2b", 0, 0.4962, 0.5], ["O", "4c", 0.2237, 0.6651, 0.731], ["O", "4c", 0.2443, 0.8386, 0.2724], ["O", "4c", 0.2498, 0.9849, 0.7277]], "relaxed_in": "r²SCAN+U (U = 2.3 eV on Co)", "starting_structure": "a calculated one from the Materials Project"}, "ground_state": {"method": "r²SCAN+U", "program": "dft", "energy_above_hull_meV_per_atom": 6}, "notes_on_the_results": {"notes": ["By their coarse meshes of k-points, the list's energies can be several meV off.", "Spins are opposed in 2/3 of the Ru–Ru pairs at 4.98 Å and in all at 5.02 Å.", "This is the lowest state found from 12 collinear starts. The list's distances and energies, per Ru, are from rougher runs with fewer k-points, on the structure relaxed from parallel spins. With the full k-points, and relaxed only where that promised a gain, this state lies 7.0 meV per Ru below parallel spins. Relaxing this order promised next to no gain, so its structure is the one to which the parallel start relaxed. The list leaves out further states, from −3.7 up.", "A run that starts from free atoms' orbitals, with high parallel spins, ends instead in another insulating state with moments of 3.0 μB. That lies 79 meV per atom above the lowest state that a search of the orbitals finds, with both on a starting guess that a learned potential had relaxed and DFT hadn't.", "The crystal has moments on Ru, which has no U, and in our tests on such compounds the gap in r²SCAN+U was typically a third of HSE06's.", "The ground state leaves out spin–orbit coupling, which is strong on Ru, and can change or remove the moments, and with them the order and any gap."]}}